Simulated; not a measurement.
{"formula": "RbAlO2", "space_group": "Fd-3m", "property": "large polarons", "method": {"name": "r²SCAN, by Fröhlich's model and Feynman's solution of it, from the band masses, the Born charges and the vibrations at Γ", "program": "dft", "known_error": "In our tests on six simple semiconductors and halides, the electrons' coupling lay within 20% of the value that follows from measurements in five (listed by Devreese, arXiv:cond-mat/0004497) and was half of it in CuCl (whose measured phonon we took from memory), and holes, edges of d or f bands and compounds of Pb, Bi or Po weren't tested."}, "notes": ["Masses are in electron masses, at the polar phonons' energy from each band edge, and α is the Fröhlich coupling. The model leaves out short-range forces, which can trap a carrier whatever its α.", "The remaining notes are on the crystal's structure and ground state.", "A real form can lie above another if it is made at high pressure or temperature. DFT can also misrank two forms, as r²SCAN puts rutile above anatase, and hcp Co above bcc.", "The gap in r²SCAN is typically 20 to 30% too narrow, by our tests."], "caution": "Some of these results are doubtful; see the notes after them.", "structure": {"origin_choice": 2, "cell": {"a": 8.024}, "sites": [["Rb", "8a", 0.125, 0.125, 0.125], ["Al", "8b", 0.375, 0.375, 0.375], ["O", "16d", 0.5, 0.5, 0.5]], "relaxed_in": "r²SCAN", "starting_structure": "a calculated one from the Materials Project"}, "values": {"electron_frohlich_coupling": null, "electron_polaron_binding_meV": null, "electron_polaron_mass_m_e": null, "hole_frohlich_coupling": null, "hole_polaron_binding_meV": null, "hole_polaron_mass_m_e": null, "mean_longitudinal_polar_phonon_meV": null}, "ground_state": {"method": "r²SCAN", "program": "dft", "energy_above_hull_meV_per_atom": 22, "magnetic_order": "none"}, "notes_on_the_results": {"notes": ["A vibration at Γ is imaginary, at 132i cm⁻¹, so the crystal would distort. That vibration's kinetic energy is 100% O.", "ε∞ is 2.66. What follows is for the undistorted crystal, and leaves out any vibration that stays imaginary with the long wave's own field. By the others, 1/ε∞ − 1/ε₀, as a mean over directions, is 0.323. The longitudinal polar modes that screen most lie between 16 and 123 meV. One mean stands for them only roughly. Of all this, only ε∞ counts as a value.", "Electrons, at Γ: the conductivity mass is 0.40, and α uses ⟨√m⟩² = 0.40. Summed over the polar modes, α is 4.55, and with a mean phonon of 32 meV the length √(ħ/2mω) is 17.3 Å. The polaron is bound by 156 meV, and its mass is 1.2. None of these numbers for the electrons counts as a value, since the crystal would distort.", "Holes, at L: the conductivity mass is 1.9, and α uses ⟨√m⟩² = 2.3. Summed over the polar modes, α is 11.05, and with a mean phonon of 32 meV the length √(ħ/2mω) is 7.1 Å. The polaron is bound by 508 meV, and its mass is 1600. With the band's anisotropy, the coupling is taken to add to the polaron's mass as α = 15.28 would in a round band. By direction and band, the masses run from about 1.2 to 18 or more, so one mass stands for them only roughly. The polaron's binding and mass are unsure, since so strongly coupled a carrier may well trap itself and hop, which a large polaron's model doesn't describe. None of these numbers for the holes counts as a value, since the crystal would distort, and since in r²SCAN another valley at Γ, or a flat stretch of the band, lies within 0.05 eV of their edge, and the model leaves that out.", "The remaining notes are on the crystal's structure and ground state.", "The crystal lies 22 meV per atom above another structure of this formula, one from OQMD in space group Pbca."]}, "run_times": {"this_property": ["r²SCAN DFPT Γ-point phonons, permittivity and Born charges with their ground state (8 atoms, 4×4×4 k-mesh, further k-points of its own for the field's response): 28 s on 4 vCPUs (AMD EPYC).", "r²SCAN single point with band energies, 4 runs (8 atoms, 4×4×4 k-mesh): from 5 s (bands at 2 k-points) to 9 s (bands at 42 k-points) on 4 vCPUs (AMD EPYC), summing to 29 s.", "Together these used 3.8 vCPU-minutes."]}}